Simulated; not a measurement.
{"formula": "CaGe(BO3)2", "space_group": "R-3", "property": "electronic permittivity and Born charges", "method": {"name": "HSE06 perturbation theory, with the ions held, on the structure from r²SCAN", "program": "dft", "known_error": "In our tests of HSE06 on 19 crystals without moments, the electronic permittivity was typically 2% from the measured one, and at worst 35% too low."}, "notes": ["The indices and the reflectance, at normal incidence, hold well below the gap and above the vibrations, and the polarisability is by Clausius and Mossotti's relation. A single permittivity is a mean over directions, and the single index and the reflectance follow from the mean electronic permittivity. The principal indices are listed lowest first, and the birefringence is their spread.", "Tensors have x along a and y in the plane of a and b, and a Born tensor is that of the atom at its site's listed position, with a row for each direction of the field.", "The structure's stability wasn't tested in HSE06.", "The remaining notes are on the crystal's structure and ground state.", "The gap in r²SCAN is typically 20 to 30% too narrow, by our tests."], "structure": {"cell": {"a": 4.708, "c": 15.637}, "sites": [["Ca", "3a", 0, 0, 0], ["Ge", "3b", 0, 0, 0.5], ["B", "6c", 0, 0, 0.2335], ["O", "18f", 0.0207, 0.4013, 0.9042]], "relaxed_in": "r²SCAN", "starting_structure": "a calculated one, made by putting other elements into a structure from the Materials Project or the Crystallography Open Database and relaxing it with the learned potential PET-OMat"}, "values": {"electronic_permittivity": 3.01, "refractive_index": 1.73, "principal_refractive_indices": [1.657, 1.772, 1.772], "birefringence": 0.115, "reflectance_below_the_gap": 0.072, "electronic_polarisability_Å3_per_formula_unit": 9.58, "electronic_permittivity_tensor": [[3.14, 0, 0], [0, 3.14, 0], [0, 0, 2.75]], "born_charges_e": [{"site": "Ca", "mean": 2.53, "tensor": [[2.38, 0.03, 0], [-0.03, 2.38, 0], [0, 0, 2.84]]}, {"site": "Ge", "mean": 4.12, "tensor": [[4.42, -0.32, 0], [0.32, 4.42, 0], [0, 0, 3.52]]}, {"site": "B", "mean": 2.21, "tensor": [[2.9, 0.25, 0], [-0.25, 2.9, 0], [0, 0, 0.84]]}, {"site": "O", "mean": -1.84, "tensor": [[-2.11, -0.58, -0.32], [-0.51, -2.09, 0.06], [-0.28, 0.05, -1.34]]}]}, "ground_state": {"method": "r²SCAN", "program": "dft", "energy_above_hull_meV_per_atom": 6, "magnetic_order": "none"}, "run_times": {"this_property": ["HSE06 single point (10 atoms, 25 k-points): 6 s on 16 vCPUs (AMD EPYC).", "HSE06 DFPT permittivity and Born charges with their ground state (10 atoms, 25 k-points, further k-points of its own for the field's response): 18 s on 16 vCPUs (AMD EPYC).", "Together these used 6.4 vCPU-minutes."]}}